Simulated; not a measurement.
{"series": "Knocking F, kicked with any ligands of its own, off Si, along the normal", "what_changes": "the face and its ending, and with them the slab", "about": "These values are gathered from the members' own records, and the series may have further members that aren't given here. A pair of members is compared in the methods that have both. The methods disagree on it if two put it in opposite orders, each by more than any stated margin, and it's otherwise too close to tell if one is within that margin. Signs are counted likewise. A percentage is null where the mean size is within the margin. Agreement between methods doesn't show that they're right.", "quantities": [{"quantity": "the least kick that takes it off, in eV", "methods_and_checks": ["Molecular dynamics in r²SCAN in VASP, on few k-points, with each threshold found to within 3%. Where surfaces are compared, each has one site, chosen for its few bonds to the host, and beside a foreign atom if any is. It needn't be the easiest site. A group's atoms all get the same velocity, and the threshold for a recoil of just one of them could be quite different. A sample was searched again in other functionals. Three thresholds in r²SCAN were checked against electron-beam damage. A threshold's largest part is the energy to free an atom, which was checked by 24 elements' cohesive energies, without zero-point or spin–orbit terms. In r²SCAN those are a mean of 0.36 eV (6%) off, and the differences between elements 0.51 eV (25%), of which 94% have the right sign. The three thresholds meet the marks that were set beforehand, but those differences miss theirs, of 20%, so a comparison between elemental solids is rough."], "members": [{"member": "Si(100)-(2×1), with one F on each dimer atom: F from atom 76, with 1 bond to Si", "r²SCAN": 6.78}, {"member": "Si(111), with one F on each top Si atom: F from atom 63, with 1 bond to Si", "r²SCAN": 6.66}]}, {"quantity": "the frozen removal energy, in eV", "methods_and_checks": ["In VASP, on few k-points. The energy to take the kicked atoms far away with every atom frozen, theirs and the slab's, as single points on the r²SCAN structure. The slab and the free atoms are each neutral, and each the lowest that a few starting spins led to. The other methods start from r²SCAN's electronic states, and only rVV10 has long-range dispersion. Nothing relaxes, so it's more than a desorption energy. It can't be measured."], "members": [{"member": "Si(100)-(2×1), with one F on each dimer atom: F from atom 76, with 1 bond to Si", "r²SCAN": 5.72, "r²SCAN+rVV10": 5.76, "PBEsol": 6.09, "RPBE": 5.5, "HSE06": 5.61}, {"member": "Si(111), with one F on each top Si atom: F from atom 63, with 1 bond to Si", "r²SCAN": 5.72, "r²SCAN+rVV10": 5.77, "PBEsol": 6.1, "RPBE": 5.5, "HSE06": 5.6}], "agreement": {"margin": 0.1, "all methods": {"on_each_member's_sign": {"agree": 2, "disagree": 0}, "on_each_pair's_order": {"agree": 0, "disagree": 0, "too_close_to_tell": 1}}, "r²SCAN+rVV10 against r²SCAN": {"on_each_member's_sign": {"agree": 2, "disagree": 0}, "on_each_pair's_order": {"agree": 0, "disagree": 0, "too_close_to_tell": 1}, "mean_difference": 0.045, "mean_absolute_difference_as_percent_of_the_mean_size": 0.8, "mean_absolute_difference_in_changes_between_members_as_percent_of_their_mean_size": null}, "PBEsol against r²SCAN": {"on_each_member's_sign": {"agree": 2, "disagree": 0}, "on_each_pair's_order": {"agree": 0, "disagree": 0, "too_close_to_tell": 1}, "mean_difference": 0.375, "mean_absolute_difference_as_percent_of_the_mean_size": 6.6, "mean_absolute_difference_in_changes_between_members_as_percent_of_their_mean_size": null}, "RPBE against r²SCAN": {"on_each_member's_sign": {"agree": 2, "disagree": 0}, "on_each_pair's_order": {"agree": 0, "disagree": 0, "too_close_to_tell": 1}, "mean_difference": -0.22, "mean_absolute_difference_as_percent_of_the_mean_size": 3.8, "mean_absolute_difference_in_changes_between_members_as_percent_of_their_mean_size": null}, "HSE06 against r²SCAN": {"on_each_member's_sign": {"agree": 2, "disagree": 0}, "on_each_pair's_order": {"agree": 0, "disagree": 0, "too_close_to_tell": 1}, "mean_difference": -0.115, "mean_absolute_difference_as_percent_of_the_mean_size": 2.0, "mean_absolute_difference_in_changes_between_members_as_percent_of_their_mean_size": null}}}]}